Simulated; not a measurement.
{"material": "amorphous SiO₂/largely crystalline HfO₂ with an oxide layer of 75% In and 25% V", "family": "dipole layers between amorphous silica and largely crystalline hafnia", "design": {"dopant": "In", "codopant": "V", "share": 25}, "added_cations_1e14_per_cm2": {"In": 5.44, "V": 1.81}, "method": "Learned potentials made this structure. NEP89 quenched the two films, and PET-MAD relaxed them, and then, with every mass set to 25 u, melted the middle of the stack at 5000 K, held it at 3200 K for 4.5 ps, cooled it to 1400 K in 9 ps and then to 100 K, and relaxed it. r²SCAN at 500 eV (PAW, Γ point, dipole correction) then relaxed it for up to 12 steps, towards 0.12 eV/Å. Atoms tagged 0 stayed where the potentials put them, and those tagged 2 moved as one body. The undoped stacks' and crystalline oxides' values were calculated beforehand in the DFT code, with the same PAW files. A threshold shift is the vacuum step of a blank, which is the same stack with a layer of HfO₂, less this stack's.", "check_against_measurements": "This method missed its check: for six elements, differences between mean shifts were 0.32 V off, where 0.25 was allowed and predicting no change gives 0.44. That supports a large change's direction, and not its size. The other quantities are unchecked. No measured shift was compared for In. No measured shift was compared for V.", "limits": "There is no silicon channel, gate metal or fixed charge, and the layer was put at the interface by hand. The potentials have no explicit long-range electrostatics. PET-MAD's energies favour large dipoles more than r²SCAN's do, so it probably exaggerates differences between layers. The slab's free faces can set its gap. The melt's height is fixed by an assumed volume for each oxide, which the added thickness mostly repeats.", "note": "This is one small glass. Its step scatters from glass to glass by 0.6 to 1.2 V, depending on the layer, so only the mean of many is a prediction. A state's shares are as the DFT code divides it among the atoms, and another division would give other shares.", "zero_of_the_shifts": "The blank only adds HfO₂ to HfO₂, which should shift nothing, yet its vacuum step lies 0.26 ± 0.05 V from that of the stack with no layer, for an unknown cause. So the zero of these shifts is unsure by about that much, and those from the blank were mostly more negative than the measured ones. This layer's mean shift is negative from the blank and positive from the stack with no layer, so the calculation doesn't show which way it moves a threshold.", "threshold_shift_of_all_cells_V": {"mean": -0.093, "standard_error": 0.066, "cells": 123, "mean_from_the_stack_with_no_layer": 0.174}, "r2SCAN": {"vacuum_step_hafnia_less_silica_eV": -2.198, "slab_gap_eV": 1.992, "highest_filled_state_shares": {"O": 0.95, "Si": 0.04, "Hf": 0.0, "V": 0.0, "In": 0.01}, "lowest_empty_state_shares": {"O": 0.28, "Si": 0.01, "Hf": 0.01, "V": 0.68, "In": 0.02}, "threshold_shift_V": 0.58, "largest_force_left_eV_per_angstrom": 0.107, "dopants": {"In": {"effective_coordination_number": 4.8, "oxygen_bond_angstrom": 2.122, "share_of_its_oxygens_on_Si": 0.41, "share_of_its_oxygens_on_Hf": 0.63}, "V": {"effective_coordination_number": 3.94, "oxygen_bond_angstrom": 1.711, "share_of_its_oxygens_on_Si": 0.38, "share_of_its_oxygens_on_Hf": 0.38}}, "Si_O_Si_bridges": 40, "oxygens_on_one_Si": 16, "O_O_bonds": 0}, "structure_from_the_learned_potentials": {"cell_angstrom": [10.5, 10.5, 30.0], "elements": "O O O O O O Si Si O Si Si O Si Si O O O Si O O O O O Si O Si O O O O O O Si O O Si Si Si O Si O O O O Si O O O Si O O Si Si Si O Si O O O Si O Si O O O Si O O O Si O O O Hf O Hf O O Hf O O O O O Hf Hf O O O O O O Hf O Hf O O O O Hf O O O O O O Hf Hf Hf Hf O O Hf O O O Hf Hf O O O Hf O O O Hf Hf Hf O Hf O O O Hf Hf O O Hf O O O O O Hf O V O O O O In In O In O O In O O O O In O In O V", "tags": "0100101101011100000011111000011001011101100101010000111000100011111111112112211222121222121121121111222111121211222221222121222221211211121121111111111111111111111111", "positions_angstrom": [[6.141, 8.973, 7.719], [8.164, 3.499, 11.181], [9.391, 1.949, 9.479], [10.166, 5.298, 6.673], [0.797, 7.64, 10.24], [6.963, 2.756, 8.832], [8.339, 3.216, 9.636], [2.624, 9.318, 16.235], [1.742, 6.793, 5.901], [4.517, 8.663, 10.874], [8.683, 5.002, 7.279], [8.802, 0.49, 11.524], [8.034, 4.418, 15.067], [3.823, 9.792, 13.467], [5.403, 3.307, 6.874], [3.148, 7.397, 8.078], [1.824, 9.548, 8.402], [3.17, 6.574, 6.673], [3.683, 3.306, 8.852], [4.172, 9.455, 9.469], [5.98, 8.801, 11.664], [8.771, 1.557, 13.915], [9.312, 6.907, 12.013], [3.808, 3.282, 10.474], [4.273, 7.115, 10.547], [0.199, 6.823, 6.424], [8.494, 9.266, 6.995], [4.538, 7.1, 5.945], [6.724, 8.22, 5.424], [4.598, 2.026, 11.121], [0.456, 0.022, 13.743], [7.877, 6.436, 7.058], [0.592, 8.653, 8.989], [2.338, 3.242, 11.118], [10.077, 9.801, 9.473], [9.035, 0.434, 9.925], [0.356, 6.828, 11.584], [6.481, 8.708, 13.235], [7.638, 0.006, 9.234], [6.494, 6.83, 15.582], [5.216, 9.279, 14.08], [3.407, 5.007, 6.925], [8.854, 4.558, 8.853], [0.696, 5.21, 11.481], [5.357, 8.448, 6.362], [2.093, 4.458, 13.639], [4.016, 9.436, 6.704], [3.836, 0.89, 13.392], [8.147, 7.855, 6.213], [7.968, 3.675, 6.594], [6.979, 1.038, 6.886], [7.304, 10.127, 7.707], [4.938, 1.91, 12.712], [5.263, 5.845, 10.309], [6.428, 1.271, 12.739], [4.506, 4.257, 7.841], [0.11, 7.644, 7.826], [5.345, 5.358, 8.754], [6.874, 7.352, 14.039], [3.329, 9.028, 8.153], [9.567, 7.525, 5.445], [6.842, 2.643, 7.222], [6.679, 6.211, 10.86], [9.598, 4.326, 14.658], [3.471, 9.194, 12.018], [7.895, 0.662, 12.835], [4.503, 4.618, 11.054], [2.812, 4.176, 16.411], [5.021, 6.177, 15.529], [1.436, 3.983, 12.197], [1.302, 7.447, 12.732], [0.875, 6.541, 15.461], [10.301, 3.61, 24.574], [5.056, 1.32, 20.374], [8.517, 4.926, 19.122], [10.299, 10.3, 23.049], [5.05, 9.182, 22.761], [6.606, 8.018, 16.722], [6.772, 9.202, 18.292], [5.049, 6.46, 22.562], [5.05, 3.93, 22.752], [6.797, 3.611, 24.572], [3.258, 0.076, 20.827], [8.549, 9.185, 22.756], [5.043, 6.48, 20.449], [6.799, 5.049, 23.042], [10.302, 6.416, 24.514], [10.297, 1.167, 24.526], [6.786, 5.345, 20.92], [1.548, 9.18, 22.757], [10.452, 5.275, 20.851], [3.294, 5.441, 20.959], [1.548, 7.708, 24.146], [1.481, 8.096, 18.927], [0.918, 4.516, 15.397], [8.55, 3.935, 22.76], [8.456, 10.147, 18.994], [1.586, 5.562, 18.864], [10.479, 4.841, 17.193], [6.712, 3.904, 19.32], [5.057, 1.209, 22.565], [8.549, 6.463, 22.559], [3.296, 8.856, 24.576], [5.078, 5.181, 18.916], [6.755, 0.102, 20.936], [1.394, 0.161, 18.949], [0.602, 6.858, 17.449], [1.549, 2.461, 24.15], [8.583, 6.606, 20.319], [5.049, 7.709, 24.149], [8.103, 2.36, 18.614], [6.817, 7.68, 19.749], [10.301, 5.047, 23.043], [3.3, 6.414, 24.518], [1.554, 6.458, 22.56], [10.298, 8.858, 24.573], [3.299, 10.294, 23.048], [3.17, 9.415, 19.016], [6.798, 6.417, 24.517], [6.8, 8.858, 24.574], [8.55, 1.215, 22.565], [1.535, 1.544, 20.471], [1.551, 3.928, 22.756], [9.433, 7.388, 18.372], [3.3, 3.608, 24.573], [3.3, 5.046, 23.043], [8.548, 7.713, 24.144], [5.051, 2.463, 24.147], [3.302, 1.166, 24.517], [8.438, 1.207, 20.463], [1.545, 1.208, 22.568], [6.785, 2.598, 20.784], [5.087, 10.151, 18.925], [6.8, 10.301, 23.05], [10.434, 4.166, 19.148], [10.242, 0.136, 20.982], [3.276, 2.568, 20.378], [8.55, 2.462, 24.151], [3.477, 8.401, 17.222], [10.185, 2.545, 20.357], [6.804, 1.168, 24.525], [5.229, 2.58, 18.711], [0.994, 8.915, 16.361], [1.664, 6.726, 20.528], [7.17, 4.525, 13.751], [0.011, 1.618, 13.876], [0.862, 2.315, 15.248], [6.957, 0.427, 16.925], [3.581, 7.875, 20.24], [7.647, 3.085, 16.023], [4.101, 4.569, 14.778], [3.416, 3.845, 18.516], [1.464, 2.804, 18.543], [0.69, 8.404, 14.3], [4.821, 3.233, 13.554], [9.608, 1.049, 16.772], [8.006, 5.328, 12.065], [2.882, 0.316, 16.782], [10.229, 7.722, 20.852], [7.77, 9.665, 13.447], [7.648, 5.722, 16.0], [10.254, 9.232, 19.413], [2.761, 9.224, 14.598], [1.146, 1.33, 17.1], [0.447, 2.701, 12.615], [8.056, 1.673, 16.98]]}, "structure_after_r2SCAN": {"cell_angstrom": [10.5, 10.5, 30.0], "elements": "O O O O O O Si Si O Si Si O Si Si O O O Si O O O O O Si O Si O O O O O O Si O O Si Si Si O Si O O O O Si O O O Si O O Si Si Si O Si O O O Si O Si O O O Si O O O Si O O O Hf O Hf O O Hf O O O O O Hf Hf O O O O O O Hf O Hf O O O O Hf O O O O O O Hf Hf Hf Hf O O Hf O O O Hf Hf O O O Hf O O O Hf Hf Hf O Hf O O O Hf Hf O O Hf O O O O O Hf O V O O O O In In O In O O In O O O O In O In O V", "tags": "0100101101011100000011111000011001011101100101010000111000100011111111112112211222121222121121121111222111121211222221222121222221211211121121111111111111111111111111", "positions_angstrom": [[6.141, 8.973, 7.719], [8.179, 3.556, 11.18], [9.391, 1.949, 9.479], [10.166, 5.298, 6.673], [0.77, 7.634, 10.237], [6.963, 2.756, 8.832], [8.337, 3.225, 9.639], [2.156, 9.255, 16.047], [1.742, 6.793, 5.901], [4.463, 8.64, 10.855], [8.683, 5.002, 7.279], [8.68, 0.471, 11.506], [7.617, 4.413, 14.859], [3.61, 9.723, 13.419], [5.403, 3.307, 6.874], [3.148, 7.397, 8.078], [1.824, 9.548, 8.402], [3.17, 6.574, 6.673], [3.683, 3.306, 8.852], [4.172, 9.455, 9.469], [5.9, 8.838, 11.652], [8.603, 1.565, 13.807], [9.454, 7.071, 12.301], [3.79, 3.327, 10.472], [4.298, 7.076, 10.553], [0.199, 6.823, 6.424], [8.494, 9.266, 6.995], [4.538, 7.1, 5.945], [6.724, 8.22, 5.424], [4.414, 2.014, 11.17], [0.232, -0.064, 13.533], [7.877, 6.436, 7.058], [0.592, 8.653, 8.989], [2.282, 3.44, 11.016], [10.077, 9.801, 9.473], [9.025, 0.433, 9.914], [0.424, 6.806, 11.577], [6.311, 8.728, 13.233], [7.638, 0.006, 9.234], [6.126, 6.81, 15.458], [5.012, 9.25, 14.055], [3.407, 5.007, 6.925], [8.854, 4.558, 8.853], [0.388, 5.166, 11.364], [5.357, 8.448, 6.362], [1.757, 4.439, 13.529], [4.016, 9.436, 6.704], [3.617, 0.819, 13.364], [8.147, 7.855, 6.213], [7.968, 3.675, 6.594], [6.979, 1.038, 6.886], [7.304, 10.127, 7.707], [4.729, 1.864, 12.759], [5.33, 5.841, 10.305], [6.236, 1.239, 12.738], [4.506, 4.257, 7.841], [0.11, 7.644, 7.826], [5.345, 5.358, 8.754], [6.686, 7.349, 13.985], [3.329, 9.028, 8.153], [9.567, 7.525, 5.445], [6.842, 2.643, 7.222], [6.771, 6.272, 10.778], [9.189, 4.334, 14.43], [3.362, 9.143, 11.944], [7.707, 0.638, 12.776], [4.621, 4.585, 11.063], [2.356, 4.254, 16.26], [4.639, 6.218, 15.311], [1.214, 3.959, 12.052], [1.482, 7.27, 12.684], [0.376, 6.53, 15.235], [9.702, 3.796, 24.367], [4.476, 1.455, 20.164], [7.938, 5.039, 18.918], [9.7, 10.486, 22.841], [4.451, 9.368, 22.554], [6.19, 8.001, 16.586], [6.193, 9.312, 18.059], [4.45, 6.646, 22.355], [4.451, 4.116, 22.545], [6.198, 3.797, 24.364], [2.681, 0.228, 20.622], [7.95, 9.371, 22.549], [4.464, 6.648, 20.242], [6.2, 5.235, 22.835], [9.703, 6.602, 24.307], [9.698, 1.353, 24.318], [6.199, 5.499, 20.713], [0.95, 9.366, 22.55], [9.857, 5.435, 20.638], [2.705, 5.598, 20.75], [0.95, 7.894, 23.938], [0.887, 8.248, 18.706], [0.483, 4.54, 15.247], [7.951, 4.121, 22.552], [7.843, 10.256, 18.806], [0.999, 5.708, 18.667], [9.968, 4.906, 16.974], [6.13, 4.044, 19.12], [4.458, 1.395, 22.357], [7.95, 6.648, 22.352], [2.697, 9.042, 24.369], [4.505, 5.332, 18.725], [6.167, 0.258, 20.74], [0.831, 0.299, 18.779], [0.05, 6.975, 17.218], [0.95, 2.647, 23.943], [8.009, 6.746, 20.095], [4.45, 7.895, 23.941], [7.494, 2.463, 18.392], [6.231, 7.825, 19.546], [9.703, 5.233, 22.835], [2.701, 6.599, 24.31], [0.955, 6.643, 22.352], [9.699, 9.043, 24.366], [2.7, 10.48, 22.84], [2.599, 9.56, 18.794], [6.2, 6.603, 24.31], [6.201, 9.044, 24.367], [7.952, 1.401, 22.358], [0.955, 1.698, 20.273], [0.952, 4.114, 22.548], [8.885, 7.461, 18.163], [2.702, 3.794, 24.366], [2.701, 5.232, 22.836], [7.95, 7.898, 23.937], [4.452, 2.649, 23.94], [2.703, 1.352, 24.31], [7.85, 1.352, 20.255], [0.946, 1.394, 22.36], [6.204, 2.752, 20.582], [4.522, 10.282, 18.717], [6.201, 10.486, 22.842], [9.851, 4.304, 18.938], [9.644, 0.285, 20.771], [2.695, 2.718, 20.192], [7.951, 2.648, 23.944], [2.979, 8.374, 17.103], [9.594, 2.686, 20.138], [6.205, 1.354, 24.318], [4.647, 2.71, 18.515], [0.534, 8.859, 16.075], [1.083, 6.89, 20.314], [6.817, 4.628, 13.515], [-0.181, 1.541, 13.628], [0.543, 2.295, 15.025], [6.464, 0.455, 16.658], [2.982, 8.022, 20.045], [7.227, 3.044, 15.74], [3.686, 4.612, 14.613], [2.847, 3.999, 18.354], [0.904, 2.931, 18.355], [0.264, 8.252, 13.954], [4.586, 3.12, 13.703], [9.149, 1.13, 16.688], [8.047, 5.407, 12.057], [2.351, 0.24, 16.688], [9.63, 7.889, 20.638], [7.614, 9.667, 13.458], [7.213, 5.639, 15.888], [9.665, 9.379, 19.187], [2.474, 9.171, 14.461], [0.697, 1.412, 16.925], [0.299, 2.607, 12.353], [7.568, 1.702, 16.79]]}, "run_times": ["melt and quench of 2 cells with the learned potential PET-MAD, 64 runs (166 atoms): 2,128 to 5,548 s each on 4 vCPUs (AMD EPYC, Intel Xeon).", "r²SCAN relaxation, 127 runs (166 atoms): 118 to 1,987 s each on 16 vCPUs (AMD EPYC, Intel Xeon).", "HSE06 single point, 4 runs (166 atoms): 522 to 996 s each on 16 vCPUs (AMD EPYC, Intel Xeon)."]}